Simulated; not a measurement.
{"formula": "SrCaMgSbAs", "space_group": "Cmc2_1", "property": "point defect", "of": {"defect": "As vacancy"}, "method": {"name": "r²SCAN+rVV10 supercell at one k-point, searched from several starting structures in PBEsol, corrected for its size, and set against HSE06's band edges", "program": "VASP 6.6.1, with our DFT code for the band edges and the permittivity, and pydefect 0.10.1 for the correction", "known_error": "Seven anion vacancies' levels were 0.6 eV from measured ones on average; formation energies were 0.5 eV off for Schottky and Frenkel pairs, nearly all in halides, and a like calculation of neutral oxygen vacancies was 0.8 eV off."}, "notes": ["Charges from +3 to −3 were calculated, in a supercell of 50 atoms whose images lie 11.7 Å apart. There, at one mean-value k-point, away from Γ, VASP relaxed 19 defect structures with PBEsol, and then, with r²SCAN+rVV10, the best at each charge that the defect held. A relaxation stops, often at its first step in the second functional, once it is predicted to gain under 4 meV more in the first or 8 meV in the second, and that gain is counted. One that runs out of steps may have up to 50 meV left. The size correction (after Kumagai and Oba) uses a static permittivity of 13.5 to 15.1 by axis.", "The remaining notes are on the crystal's structure and ground state.", "The gap in r²SCAN+rVV10 is typically 20 to 30% too narrow, by our tests.", "With spin–orbit coupling a gap in r²SCAN+rVV10 is usually too narrow, so it needn't be nearer the real one than the gap without."], "caution": "Some of these results are doubtful; see the notes after them.", "values": {"host_band_gap_eV": 1.56, "stable_charges": [2, 1, 0], "transition_levels": [{"charges": "+2/+1", "above_valence_band_eV": 0.19, "below_conduction_band_eV": 1.37}, {"charges": "+1/0", "above_valence_band_eV": 1.21, "below_conduction_band_eV": 0.35}], "formation_energy_with_fermi_level_at_valence_band_top_eV": {"+3": 1.08, "+2": 0.35, "+1": 0.55, "0": 1.75, "-1": 3.38, "-2": 5.32}, "formation_energy_with_fermi_level_in_mid_gap_eV": 1.33, "growth_for_these_energies": {"favours_the_defect": "most", "chemical_potentials_from_elements_at_0_K_eV": {"As": -2.32}, "in_equilibrium_with": ["solid SrMg₂As₂ from the Materials Project", "solid Ca₅Sb₂As (structure by analogy)", "solid Sr₂MgSb₂ from OQMD", "solid SrCaMgAs₂ (structure by analogy)"]}, "opposite_growth": {"chemical_potentials_from_elements_at_0_K_eV": {"As": -1.51}, "in_equilibrium_with": ["solid SrMg₂As₂ from the Materials Project", "solid SrCaMgAs₂ (structure by analogy)", "solid Ca₁₆Sb₁₁ from Alexandria", "solid Sr₂Ca₃Sb₄ (structure by analogy)"], "adds_to_formation_energy_eV": 0.81}, "unpaired_electrons": {"+2": 1, "+1": 0, "0": 1}, "capture_of_a_carrier": {"charge_before": 0, "captures": "hole", "zero_phonon_line_eV": 1.21, "relaxation_energy_eV": 0.27, "mean_phonon_energy_meV": 22, "huang_rhys_factor": 12.2, "classical_barrier_to_nonradiative_capture_eV": 0.82, "emission_peak_if_radiative_eV": 0.94, "emission_width_at_300_K_eV": 0.29}}, "structure": {"cell": {"a": 4.494, "b": 17.094, "c": 7.605}, "sites": [["Sr", "4a", 0, 0.2106, 0], ["Ca", "4a", 0, 0.0344, 0.3557], ["Mg", "4a", 0, 0.4036, 0.1879], ["Sb", "4a", 0, 0.4348, 0.5639], ["As", "4a", 0, 0.1676, 0.5975]], "relaxed_in": "r²SCAN+rVV10", "starting_structure": "a calculated one from the Open Quantum Materials Database"}, "ground_state": {"method": "r²SCAN+rVV10", "program": "our DFT code", "energy_above_hull_meV_per_atom": 0, "magnetic_order": "none"}, "notes_on_the_results": {"notes": ["Aligned by the mean electrostatic potential, HSE06's valence-band top lies 0.20 eV below r²SCAN+rVV10's, and its conduction-band bottom 0.08 eV above r²SCAN+rVV10's, whose gap is 1.29 eV with the supercell's settings. These values leave out spin–orbit coupling, which narrows the ground state's gap by 0.14 eV. Unless it is said below, a deep level stays put while those edges move, so its depth changes by that edge's shift.", "No negative state was found to be stable in the gap (though the crossing (0/−1) lies only 0.06 eV inside the conduction band).", "At a charge of +2, with one unpaired electron, its 2 nearest Mg (at first 2.65 Å away) move about 0.15 Å outwards, its nearest Ca (at first 2.93 Å away) moves about 0.2 Å outwards, and its 3 nearest Sr (at first 3.15 Å away) move by 0.2 to 0.5 Å outwards. At a charge of +1, its 2 nearest Mg (at first 2.65 Å away) move about 0.05 Å inwards, its nearest Ca (at first 2.93 Å away) moves about 0.15 Å outwards, and its 3 nearest Sr (at first 3.15 Å away) move about 0.15 Å outwards. At a charge of 0, with one unpaired electron and 49% of the atoms' spin on two Mg and two Sr, its 2 nearest Mg (at first 2.65 Å away) move about 0.1 Å inwards, its nearest Ca (at first 2.93 Å away) moves about 0.05 Å inwards, and its 3 nearest Sr (at first 3.15 Å away) move by under 0.05 Å on average.", "At a charge of 0 the defect can capture a hole from the valence-band top, which frees 1.21 eV. The atoms then move, by 3.7 amu^½ Å in mass-weighted distance, and give 0.27 eV to phonons, so the emission peaks at 0.94 eV. Of that relaxation, 0.10 eV is the correction for the cell's size, mostly for the ions' polarisation beyond it. The motion and its forces are only those within the cell. By the forces that set off that motion, the phonons' mean energy is 22 meV, and so the Huang–Rhys factor is 12. That makes the band 0.18 eV wide at half its height in the cold, and 0.29 eV at 300 K. The two states' parabolas cross 0.82 eV up, which is the classical barrier to capture without light. Any error in HSE06's gap passes into these energies. Stiff modes rule the phonons' mean energy, so the Huang–Rhys factor is a lower bound. In our tests in GaN, this method's emission peaks were 0.15 to 0.9 eV too low.", "That near the valence-band top, and at so high a charge, (+2/+1) may not lie in the gap at all, given the error of the correction for the cell's size.", "With the Fermi level at the valence-band top, the formation energy is 7.56 eV at a charge of −3. By these runs that charge is never stable, and in a larger cell the defect may not keep it.", "At a charge of +3 and −2, where it isn't stable, the last carriers may be the band's own, which only so small a cell holds near the defect. The level (+2/+1) lies inside r²SCAN's own valence band, and would leave the gap if it moved with that edge to HSE06's."]}, "run_times": {"this_property": ["Our DFT code, r²SCAN single point, 2 runs (10 atoms): 16 s (45 k-points) and 40 s (160 k-points) on 4 vCPUs (Intel Xeon).", "Our DFT code, r²SCAN single point with band energies, 2 runs (10 atoms, 45 k-points): 20 s (bands at 8 k-points) and 54 s (bands at 62 k-points) on 4 vCPUs (Intel Xeon).", "Our DFT code, HSE06 single point with band energies (10 atoms, 48 k-points, bands at 1 k-point): 2.4 min on 16 vCPUs (Intel Xeon).", "Our DFT code, r²SCAN single point with band energies (10 atoms, 80 k-points, bands at 4 k-points): 21 s on 4 vCPUs (Intel Xeon).", "Our DFT code, r²SCAN DFPT Γ-point phonons, permittivity and Born charges with their ground state (10 atoms, 80 k-points, further k-points of its own for the field's response): 56 s on 16 vCPUs (AMD EPYC).", "pydefect, finite-size charge corrections, 27 runs: 2 to 4 s each on 4 vCPUs, summing to 59 s.", "Its runs, timed or not, include those on the perfect crystal, and any on an element, but not those behind its hull of competing phases."]}}